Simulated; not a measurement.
{"formula": "(H3O)2UF6", "space_group": "C2/m", "property": "magnetic ground state among collinear orders", "method": {"name": "r²SCAN+rVV10", "program": "dft", "known_error": "On compounds of Ce, Yb and the actinides in our tests, it told rightly whether a magnet has a net moment or is an antiferromagnet in 29 of 41, and gave moments to 30 of 43 that have no magnetic order. Its competing phases and elements may have used any of our builds. Put on one zero, their energies agreed within 0.13 meV per atom in nine of ten, but about one magnetic run in fifty ended in another state."}, "notes": ["The moments are spins alone, and a site's is that within a sphere whose radius is about 0.4 of its atom's shortest bond.", "The values with spin–orbit coupling rest on a further run, with no atom moved and the spins started along c. All the others leave it out. A small change in an actinide's spin doesn't show that the coupling matters little.", "A partly filled 5f shell has several states in r²SCAN, and a calculation can end in one that is up to 0.1 eV per atom above the lowest, with another gap and another ranking of the magnetic orders. An order of the 5f electrons can distort a crystal far more here than it really does: in our tests it strained a cubic one by 3.5%.", "The moments on uranium are the spins alone, without the orbital moment, which opposes the spin and is usually as large or larger. The real moments on uranium, and their order, may be quite different, or they may vanish.", "r²SCAN puts the filled 5f levels of uranium too high and the empty ones too low, so the real gap may be much wider than r²SCAN's, as it was by 1.5 to 2 eV in our tests of three dioxides.", "With spin–orbit coupling a gap in r²SCAN+rVV10 is usually too narrow, so it needn't be nearer the real one than the gap without."], "caution": "Some of these results are doubtful; see the notes after them.", "values": {"magnetic_order": "ferromagnetic", "kind_of_order_is_decided_in_this_method": false, "net_moment_μB_per_formula_unit": 2.0, "magnetisation_T": 0.14, "site_moments_μB": {"U": 1.65}, "with_spin_orbit": {"sizes_of_spin_moments_μB": {"U": 1.56}, "net_spin_moment_μB_per_formula_unit": 1.9}, "without_it_on_the_same_k_points": {"sizes_of_spin_moments_μB": {"U": 1.65}, "net_spin_moment_μB_per_formula_unit": 2.0}}, "structure": {"cell": {"a": 11.178, "b": 6.639, "c": 4.736, "beta": 106.59}, "sites": [["U", "2a", 0, 0, 0], ["O", "4i", 0.3681, 0, 0.3134], ["H", "4i", 0.2894, 0, 0.1402], ["H", "8j", 0.1253, 0.3779, 0.5549], ["F", "4i", 0.1783, 0, 0.8907], ["F", "8j", 0.094, 0.2234, 0.3231]], "relaxed_in": "r²SCAN+rVV10", "starting_structure": "a calculated one, made by putting other elements into a structure from the Materials Project or the Crystallography Open Database and relaxing it with the learned potential PET-OMat"}, "ground_state": {"method": "r²SCAN+rVV10", "program": "dft", "energy_above_hull_meV_per_atom": 60}, "notes_on_the_results": {"notes": ["The lowest orders that were compared lie within 1 meV per magnetic atom of each other, so in this method the crystal would order only below about 10 K, if at all, unless other pairs of spins couple more strongly.", "The crystal's relaxation began in space group P-3m1 with 15 atoms in the primitive cell, and didn't keep that symmetry.", "The magnetic order is undecided, since the lowest states are too close to rank with confidence. One of them has opposed spins and no net moment, and the values are for another.", "This is the lowest state found from 16 collinear starts. With the two compared states relaxed and with the full k-points, the best other state, in which the share of U–U pairs that are opposed is all at 4.74 Å and none at 6.50 Å, lies 0.1 meV per U higher.", "The starting structure's symmetry leaves electrons in a partly filled degenerate level, so strains that split it were tried too, and led to this state.", "Parallel spins gain 477 meV per U on leaving the crystal's symmetry, under which the electrons share a degenerate level's orbitals equally. That comes from filling some of those orbitals rather than others, together with the distortion, and mostly from the filling if the atoms hardly move.", "Spin–orbit coupling, which the search of orders leaves out, splits an f shell's levels by itself, so the real crystal may gain nothing by distorting."]}}